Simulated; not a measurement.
{"formula": "SrMnNpO5", "space_group": "P-1", "property": "electric field gradients and quadrupole couplings", "method": {"name": "r²SCAN+U (U = 1.7 eV on Mn and 1 eV on Np)", "program": "dft", "known_error": "In our tests on 74 crystals, none a known magnet or with a U, 83 quadrupole couplings lay typically 10% from the measured ones, but small ones can be far off, and in four salts with nearly degenerate d orbitals Fe's Mössbauer splittings were mostly 1.6 to 3 times too large."}, "notes": ["The gradients are for atoms at rest. Vzz is the tensor's principal value of largest size. A coupling is the size of eQVzz/h, for the isotope's tabulated quadrupole moment Q (Stone, IAEA, INDC(NDS)-0833, 2021). A site's number counts its element's sites in the structure's order.", "Spin–orbit coupling is left out, which can move the gradients at and beside Np. In our tests it moved some heavy elements' by next to nothing, and Bi's in Bi₂Se₃ by over half.", "The gradients are those of the magnetic state, whose order, uneven filling of the orbitals or slight distortion can give a site a gradient or an asymmetry that the structure's symmetry forbids. Where it makes a site's atoms differ, the largest is given. An NQR line leaves out the hyperfine field of that order, which would split it.", "The remaining notes are on the crystal's structure and ground state.", "The ground state's moments on neptunium are the spins alone, without the orbital moments that spin–orbit coupling brings. The real moments on neptunium, and their order, may be quite different, or they may vanish.", "In our tests on oxides, the gap in r²SCAN with a U missed measured ones by 0.5 eV on average, and was about as often too wide as too narrow.", "With spin–orbit coupling a gap in r²SCAN+U is usually too narrow, so it needn't be nearer the real one than the gap without.", "r²SCAN+U can choose the wrong magnetic order, or give one to a crystal that really has none."], "caution": "Some of these results are doubtful; see the notes after them.", "structure": {"cell": {"a": 5.71, "b": 6.22, "c": 7.91, "alpha": 106.21, "beta": 98.67, "gamma": 110.33}, "sites": [["Sr", "2i", 0.3497, 0.6785, 0.1918], ["Mn", "2i", 0.3333, 0.6942, 0.7418], ["Np", "1a", 0, 0, 0], ["Np", "1b", 0, 0, 0.5], ["O", "2i", 0.0718, 0.6943, 0.8904], ["O", "2i", 0.1336, 0.9731, 0.2509], ["O", "2i", 0.2716, 0.3459, 0.6185], ["O", "2i", 0.2746, 0.8926, 0.5931], ["O", "2i", 0.3763, 0.2422, 0.0376]], "relaxed_in": "r²SCAN+U (U = 1.7 eV on Mn and 1 eV on Np)", "starting_structure": "a calculated one from the Alexandria database"}, "values": {"sites": {"Sr": {"Vzz_1e21_V_per_m2": 7.07, "asymmetry": 0.55, "isotope": "87Sr", "quadrupole_coupling_size_MHz": 52.2, "highest_NQR_line_MHz": 8.48}, "Mn": {"Vzz_1e21_V_per_m2": -4.72, "asymmetry": 0.88, "Vzz_axis": "at 56° to its shortest bond (to O)", "isotope": "55Mn", "quadrupole_coupling_size_MHz": 37.7, "highest_NQR_line_MHz": 10.2}, "Np1": {"Vzz_1e21_V_per_m2": null}, "Np2": {"Vzz_1e21_V_per_m2": null}, "O1": {"Vzz_1e21_V_per_m2": 2.99, "asymmetry": 0.34, "isotope": "17O", "quadrupole_coupling_size_MHz": 1.85, "highest_NQR_line_MHz": 0.544}, "O2": {"Vzz_1e21_V_per_m2": 2.85, "asymmetry": 0.61, "isotope": "17O", "quadrupole_coupling_size_MHz": 1.76, "highest_NQR_line_MHz": 0.497}, "O3": {"Vzz_1e21_V_per_m2": 4.21, "asymmetry": 0.27, "isotope": "17O", "quadrupole_coupling_size_MHz": 2.6, "highest_NQR_line_MHz": 0.771}, "O4": {"Vzz_1e21_V_per_m2": 3.75, "asymmetry": 0.59, "isotope": "17O", "quadrupole_coupling_size_MHz": 2.32, "highest_NQR_line_MHz": 0.658}, "O5": {"Vzz_1e21_V_per_m2": 2.56, "asymmetry": 0.61, "isotope": "17O", "quadrupole_coupling_size_MHz": 1.59, "highest_NQR_line_MHz": 0.448}}}, "ground_state": {"method": "r²SCAN+U", "program": "dft", "energy_above_hull_meV_per_atom": 85, "magnetic_order": "ferromagnetic"}, "notes_on_the_results": {"notes": ["In 10²¹ V/m², Vzz comes out as +33.9 (asymmetry 0.45) at Np1 and −12.4 (asymmetry 0.59) at Np2. That isn't given as a value, since the f shell may be partly filled, and this calculation can't be relied on for which of its orbitals are filled.", "By Löwdin's projections, Mn's d orbitals hold 5.21 electrons, and dxy + dx²−y² − (dxz + dyz)/2 − dz² is −0.01, with z along the axis of Vzz. These counts move charge from anions to cations, so they compare only between sites with like neighbours, and to about 0.03 electron. A positive imbalance makes Vzz more positive, but uneven p orbitals, which aren't counted, often outweigh it.", "Where the asymmetry is near 1, Vzz's sign and axis say little.", "The remaining notes are on the crystal's structure and ground state.", "The crystal's relaxation began in space group C2/c with 16 atoms in the primitive cell, and didn't keep that symmetry.", "The gap depends on the magnetic order: on the k-points of the final runs in r²SCAN+U, an order with opposed spins at +9.5 meV per Mn or Np atom has a gap about 0.4 eV wider than the given order's.", "The electrons with a U may settle in several states, and this is the lowest that a search found in this cell. An order of f orbitals can distort a crystal far more here than it really does."]}, "run_times": {"this_property": ["r²SCAN+U single point with electric field gradients (32 atoms, 90 k-points, spin-polarised): 2.2 min on 16 vCPUs (Intel Xeon).", "r²SCAN+U single point (32 atoms, 90 k-points, spin-polarised): 2.1 min on 16 vCPUs (Intel Xeon).", "Together these used 69 vCPU-minutes."]}}